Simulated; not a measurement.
{"formula": "Mn2Pd5In", "space_group": "Pbam", "property": "orbital make-up of the electronic states", "method": {"name": "r²SCAN, with Löwdin's projections of the states", "program": "our DFT code", "known_error": "In our tests on 61 crystals, our DFT code and VASP agreed within 0.05 eV on a centre and 1 point on a share nine times in ten, but another choice of orbitals often changes a share by 10 to 60% of itself, and typically moves a centre by 0.1 eV, or by 0.3 for an early metal's d and 0.7 for a metal's p."}, "notes": ["Our DFT code projects the states on free atoms' orbitals, made orthogonal by Löwdin's method, and our own script averages over energy, so counts and shares are approximate.", "A shell's centre is the mean energy of the middle 80% of its filled states, over all its element's atoms, and its marks are the means around their 10% and 90% points. Its count includes its share of the bonds, so a formally empty shell has one too.", "Energies are from the Fermi level, and states are counted down to −12 eV, or −17 for In 5s and In 5p. A shell may have gaps between its marks, so its centre is a mean and needn't be a level. Weight in a distant band can pull a mark far out, and the centre too.", "Densities of states are of both spins, and are converged to about 5%, except beside narrow peaks and in dips. Those at the Fermi level are averaged over about 0.1 eV, so beside a steep edge they take in its tail.", "The rest of the states lies in shells that aren't named, such as most elements' outer s, or in no orbital, as between the atoms. Most metals' empty p shells aren't projected on, so their neighbours' counts and shares take in part of that weight.", "These states are calculated without spin–orbit coupling, which would split In 5p.", "The remaining notes are on the crystal's structure and ground state.", "r²SCAN can give a metal moments that are too large, or that the real one lacks, and can choose the wrong order."], "values": {"filled_shells": {"Mn 3d": {"electrons_per_atom": 5.4, "centre_eV": -3.25, "lower_mark_eV": -4.8, "upper_mark_eV": -1.5}, "Pd 4d": {"electrons_per_atom": 9.4, "centre_eV": -2.98, "lower_mark_eV": -4.8, "upper_mark_eV": -1.3}, "In 5s": {"electrons_per_atom": 1.2, "centre_eV": -6.59, "lower_mark_eV": -8.2, "upper_mark_eV": -1.8}, "In 5p": {"electrons_per_atom": 2.3, "centre_eV": -3.59, "lower_mark_eV": -5.8, "upper_mark_eV": -0.7}}, "states_at_the_fermi_level_per_eV_per_atom": 0.22, "mean_states_per_eV_per_atom_in_ranges_from_the_fermi_level": {"−1.5 to 0 eV": 0.8, "−0.3 to 0 eV": 0.24, "0 to 0.3 eV": 0.21, "0 to 1.5 eV": 0.38}, "shares_at_the_fermi_level_percent": {"Pd 4d": 34, "In 5p": 17, "Mn 3d": 13, "In 5s": 4, "the rest": 32}, "states_at_the_fermi_level_per_eV_per_atom_of_its_element": {"Mn 3d": 0.12, "Pd 4d": 0.12, "In 5s": 0.065, "In 5p": 0.3}}, "structure": {"cell": {"a": 5.536, "b": 10.956, "c": 4.085}, "sites": [["Mn", "4g", 0.1977, 0.1375, 0], ["Pd", "2b", 0, 0, 0.5], ["Pd", "4g", 0.2149, 0.382, 0], ["Pd", "4h", 0.0516, 0.7474, 0.5], ["In", "2d", 0, 0.5, 0.5]], "relaxed_in": "r²SCAN", "starting_structure": "a calculated one from the Alexandria database"}, "ground_state": {"method": "r²SCAN", "program": "our DFT code", "energy_above_hull_meV_per_atom": 1, "magnetic_order": "ferromagnetic"}, "notes_on_the_results": {"notes": ["Within 1.5 eV of the Fermi level the density of states, per eV and atom and averaged over about 0.1 eV, is highest (1.80) at −1.25 eV. Within 1.5 eV of the Fermi level it is lowest (0.19) at +0.30 eV."]}, "run_times": {"this_property": ["Our DFT code, r²SCAN single point with density of states (16 atoms, 252 k-points, 1,152-point k-mesh for the density of states, spin-polarised): 2.5 min on 16 vCPUs (AMD EPYC)."]}}